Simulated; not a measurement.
{"material": "amorphous Hf₄₉La₃₃Mg₁₈ oxide", "family": "amorphous high-κ oxides", "design": {"base": "Hf", "second": "Mg", "second_percent": 18, "third": "La", "third_percent": 33, "fourth": null, "fourth_percent": 0, "nitrogen": 0}, "nominal_atomic_percent": {"Hf": 18.46, "La": 12.43, "Mg": 6.78, "O": 62.34}, "method": "The learned potential PET-MAD-S 1.6 cooled 6 melts of about 97 atoms (starting temperature 4200 to 4500 K) at 93 to 99 K/ps, with its pressure corrected to DFT's, to 45% of their starting temperature, and then to 300 K in a few ps. r²SCAN+rVV10 then relaxed each glass's atoms and volume at 0 K. Springs kept the hot anions from pairing. So fast a quench leaves more disorder than a real glass has, and the composition may really crystallise or unmix. VASP then calculated the cells in r²SCAN+rVV10 at one k-point, without spin. A cell counts as relaxed if no force is over 0.15 eV/Å. A learned potential proposes how the ions follow a strain or a field, and directions in which it slides are pinned. That can leave one cell's modulus a fifth too high. The moduli are Voigt's averages, an upper bound. Neighbours are counted within 1.32 times the cation's usual distance to its three nearest anions, and their means are over the cations. The mean bond length averages each kind of bond's median. The formation energy is from the elements' crystals and molecules, whose runs had their own cutoff and k-meshes, with no correction. The electrons' responses are plain r²SCAN's. The spectrum is of independent electrons on a finer mesh, with the empty bands raised by HSE06's shift. Tauc's line is fitted where α is 30,000 to 200,000 per cm, and no gap is given where it ends well below the cells' lowest transitions. The index is at 633 nm, from ε∞ in a finite field, with that spectrum's dispersion.", "check_against_measurements": {"summary": "Against measurements on dense films and bulk glasses of oxides and oxynitrides, this method's mean error, and its root-mean-square error in a change, were: density 1% low and 5% (45 cases); Young's modulus 18% low and 21% (29 cases); index 1% high and 3% (34 cases); dielectric constant κ 3% low and 37% (76 cases); Tauc gap 13% low and 23% (31 cases, and 1 with no value). Over amorphous materials of all sorts, they were 1% high and 2% for 50 bond lengths, and 1% high and 13% for 53 coordination numbers. No formation energy or thermal conductivity was compared.", "properties": {"density": {"bar": "met", "least_change_taken_as_resolved": "12%"}, "Young's modulus": {"bar": "missed, with an error in a change of 21% (23% among films), against a bar of 11% and 64% for predicting no change", "least_change_taken_as_resolved": "26%"}, "refractive index": {"bar": "missed, with an error in a change of 4.1% among films, against a bar of 3.5% and 19% for predicting no change", "least_change_taken_as_resolved": "7%"}, "dielectric constant κ": {"bar": "missed, with an error in a change of 37% (45% among films), against a bar of 15% and 90% for predicting no change", "least_change_taken_as_resolved": "57%"}, "Tauc gap": {"bar": "missed, with an error in a change of 23%, against a bar of 9% and 39% for predicting no change", "least_change_taken_as_resolved": "26%"}, "mean bond length": {"bar": "missed, with an error in a change of 2.7% among films, against a bar of 2% and 22% for predicting no change", "least_change_taken_as_resolved": "4%"}, "mean coordination number": {"bar": "missed, with an error in a change of 13% (15% among films), against a bar of 10% and 69% for predicting no change", "least_change_taken_as_resolved": "17%"}}}, "known_limit": "In the comparison with measurements, five of nine films with much La or Zr had a calculated κ of 1.6 to 1.8 times the measured one, though two of LaLuO₃ had a third too little. So a rise in κ that comes from adding either may not be real.", "density_g_per_cm3": {"mean": 7.478, "standard_error": 0.03, "cells": 6}, "youngs_modulus_gpa": {"mean": 112.55, "standard_error": 6.242, "cells": 5}, "refractive_index": {"mean": 2.026, "standard_error": 0.007, "cells": 4}, "static_dielectric_constant": {"mean": 21.055, "standard_error": 1.117, "cells": 4}, "tauc_gap_ev": {"mean": 5.495, "standard_error": 0.011, "cells": 4}, "mean_coordination": {"mean": 6.205, "standard_error": 0.052, "cells": 6}, "mean_bond_length_angstrom": {"mean": 2.229, "standard_error": 0.004, "cells": 6}, "formation_energy_ev_per_atom": {"mean": -3.623, "standard_error": 0.005, "cells": 6}, "reuss_lower_bound_on_youngs_modulus_gpa": 100.599, "neighbours": {"Hf": {"O": {"number": 5.954, "median_distance_angstrom": 2.09}}, "La": {"O": {"number": 7.125, "median_distance_angstrom": 2.477}}, "Mg": {"O": {"number": 5.225, "median_distance_angstrom": 2.047}}, "O": {"Hf": {"number": 1.766, "median_distance_angstrom": 2.09}, "La": {"number": 1.409, "median_distance_angstrom": 2.477}, "Mg": {"number": 0.574, "median_distance_angstrom": 2.047}}}, "spectrum": {"note": "Near and below the gap it includes the defect states that so fast a quench leaves.", "photon_energy_ev": [4.5, 5.0, 5.5, 6.0, 6.5, 7.0, 7.5, 8.0, 8.5], "epsilon_2": [0.0, 0.0, 0.053, 0.392, 1.456, 3.109, 4.322, 4.754, 4.93]}, "notes_on_the_results": {"remarks": ["Cell 4 gave no elastic constants. They came out unstable, which this method's noise can cause.", "HSE06's highest filled and lowest empty levels at Γ, which may be a defect's, lie 5.33, 5.16, 5.05, 5.38 eV apart in the cells. It puts the six levels on each side of the gap 1.13 eV further apart, on average, than r²SCAN does.", "Tauc's line is fitted to the cells' mean r²SCAN spectrum of independent electrons, raised by that much, where α is 30,000 to 200,000 cm⁻¹. α first reaches 10,000 cm⁻¹ at 5.60 eV and 100,000 cm⁻¹ at 6.25 eV.", "The cells' own indices are 2.045, 2.025, 2.016, 2.018, and those cells' mean density is 7.476 g/cm³."]}, "run_times": ["melt and quench on the learned potential PET-MAD-S 1.6 (with VASP's single points, to correct its pressure), 6 runs (96 to 98 atoms): 4,701 to 8,147 s each on 4 vCPUs (AMD EPYC, Intel Xeon).", "r²SCAN+rVV10 relaxation in VASP, 6 runs (96 to 98 atoms): 479 to 1,864 s each on 16 vCPUs (AMD EPYC, Intel Xeon).", "r²SCAN response to a field in VASP, 4 runs (96 to 98 atoms): 1,719 to 2,747 s each on 16 vCPUs (AMD EPYC, Intel Xeon).", "r²SCAN+rVV10 force constants in VASP, 4 runs (96 to 98 atoms): 1,015 to 1,604 s each on 16 vCPUs (AMD EPYC).", "r²SCAN+rVV10 elastic constants in VASP, 5 runs (96 to 98 atoms): 1,230 to 3,089 s each on 16 vCPUs (AMD EPYC, Intel Xeon).", "HSE06 levels in VASP, 4 runs (96 to 98 atoms): 264 to 517 s each on 16 vCPUs (AMD EPYC, Intel Xeon).", "r²SCAN optical spectrum in VASP, 4 runs (96 to 98 atoms): 852 to 1,436 s each on 16 vCPUs (AMD EPYC, Intel Xeon).", "r²SCAN+rVV10 elastic constants in VASP, with no result: 1,651 s on 16 vCPUs (AMD EPYC)."]}